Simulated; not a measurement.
{"formula": "Ba3YMo2O9", "space_group": "C2/m", "property": "magnetic ground state among collinear orders", "method": {"name": "r²SCAN+U (U = 2.7 eV on Mo)", "program": "dft", "known_error": "On oxides and halides with a U in our tests, it told rightly whether a magnet has a net moment or is an antiferromagnet in 158 of 184, missed measured ordered moments by 0.3 μB on average, and gave an order to 10 of 11 that really have none. Its competing phases and elements may have used any of our builds. Put on one zero, their energies agreed within 0.13 meV per atom in nine of ten, but about one magnetic run in fifty ended in another state."}, "notes": ["The moments are spins alone, and a site's is that within a sphere whose radius is about 0.4 of its atom's shortest bond. That holds only a third to three quarters of a 4d or 5d ion's spin.", "A label such as Mo1 counts that element's sites, in the structure's order.", "The gap in r²SCAN+U may be too narrow, but a U on Mo or W can also open a gap in a crystal that is really a metal.", "With a U, an order of the d orbitals can distort a crystal far more than it really does."], "caution": "Some of these results are doubtful; see the notes after them.", "values": {"magnetic_order": "antiferromagnetic", "kind_of_order_is_decided_in_this_method": true, "net_moment_μB_per_formula_unit": 0.0, "site_moments_μB": {"Mo1": [0.79, -0.79], "Mo2": [0.3, -0.3], "O1": [0.04, -0.04]}, "list_of_orders": [{"order": "the ground state's order (spins opposed in all of the Mo1–Mo2 pairs at 2.53 Å, 1/3 of the Mo2–Mo2 pairs at 5.80 Å and 2/3 of the Mo1–Mo1 pairs at 5.85 Å)", "energy_meV_per_magnetic_atom": -9.5}, {"order": "spins opposed in all of the Mo1–Mo2 pairs at 2.53 Å, 2/3 of the Mo2–Mo2 pairs at 5.80 Å and 2/3 of the Mo1–Mo1 pairs at 5.85 Å", "energy_meV_per_magnetic_atom": -8.9}, {"order": "spins opposed in all of the Mo1–Mo2 pairs at 2.53 Å, none of the Mo2–Mo2 pairs at 5.80 Å and all of the Mo1–Mo1 pairs at 5.85 Å", "energy_meV_per_magnetic_atom": -5.2}, {"order": "spins opposed in all of the Mo1–Mo2 pairs at 2.53 Å, none of the Mo2–Mo2 pairs at 5.80 Å and none of the Mo1–Mo1 pairs at 5.85 Å", "energy_meV_per_magnetic_atom": 0}]}, "structure": {"cell": {"a": 10.409, "b": 5.952, "c": 14.449, "beta": 90.11}, "sites": [["Ba", "4i", 0.0025, 0, 0.2527], ["Ba", "4i", 0.3323, 0, 0.5976], ["Ba", "4i", 0.3324, 0, 0.8993], ["Y", "2a", 0, 0, 0], ["Y", "2c", 0, 0, 0.5], ["Mo", "4i", 0.3335, 0, 0.3366], ["Mo", "4i", 0.3342, 0, 0.1614], ["O", "4i", 0.1711, 0, 0.4095], ["O", "4i", 0.175, 0, 0.0901], ["O", "4i", 0.4923, 0, 0.2425], ["O", "8j", 0.0861, 0.2633, 0.5904], ["O", "8j", 0.0901, 0.262, 0.9114], ["O", "8j", 0.2472, 0.2646, 0.7542]], "relaxed_in": "r²SCAN+U (U = 2.7 eV on Mo)", "starting_structure": "a guess, made by putting other elements into another crystal's structure, and relaxing or resizing it with learned potentials"}, "ground_state": {"method": "r²SCAN+U", "program": "dft", "energy_above_hull_meV_per_atom": 40}, "notes_on_the_results": {"notes": ["By their coarse meshes of k-points, the list's energies can be several meV off.", "The crystal's structure is within 0.1 Å of space group P-3m1.", "The crystal's relaxation began in space group P6_3/mmc with 30 atoms in the primitive cell, and didn't keep that symmetry.", "Spins are opposed in 2/3 of the Mo1–Mo1 pairs at 5.85 Å and in none at 5.95 Å.", "This is the lowest state found from 25 collinear starts. The list's distances and energies, per magnetic atom, are from rougher runs with fewer k-points, on the structure relaxed from parallel spins. With the full k-points, and relaxed only where that promised a gain, this state lies 9.5 meV per magnetic atom below the state that parallel spins led to. Relaxing this order promised next to no gain, so its structure is the one to which the parallel start relaxed. Some spins of a parallel start turned over by themselves, so there is no relaxed parallel state to compare with. The list leaves out further states, from −4.8 up. The atoms that count as magnetic here are half of the Mo.", "The electrons with a U may settle in several states, and this is the lowest that a search found in this cell. The orbitals with a U have less symmetry than the starting structure, and the atoms were free to follow. A run that starts from free atoms' orbitals, with high parallel spins, ends instead in a metal. That lies 15 meV per atom above the lowest state that a search of the orbitals finds, with both on a starting guess that a learned potential had relaxed and DFT hadn't.", "A U works against bonds between atoms of Mo or W, and favours moments in their place. In our tests on real crystals that kept such bonds, the U raised the energies above the hull of four oxides of the type A₂Mo₃O₈ by 90 to 125 meV per atom, but those of two other oxides by under 40. There are such bonds in this crystal, whose energy above the hull may therefore be much too high, unless the competing phases have them too."]}}